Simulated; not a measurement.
{"formula": "LaYAs2", "space_group": "R-3m", "property": "band gap", "method": {"name": "HSE06, without phonons or spin–orbit coupling", "program": "dft", "known_error": "In our tests HSE06 closed several narrow gaps, of up to 0.3 eV, and an optical one of 0.75 eV. A zero can also be false where the real crystal has a lower symmetry."}, "structure": {"cell": {"a": 4.238, "c": 20.741}, "sites": [["La", "3a", 0, 0, 0], ["Y", "3b", 0, 0, 0.5], ["As", "6c", 0, 0, 0.2456]], "relaxed_in": "r²SCAN+rVV10", "starting_structure": "a calculated one from the Alexandria database"}, "values": {"band_gap_eV": 0.0}, "ground_state": {"method": "r²SCAN+rVV10", "program": "dft", "energy_above_hull_meV_per_atom": 12, "band_gap_eV": 0.0, "magnetic_order": "none"}, "notes_on_the_results": {"notes": ["The valence and conduction bands overlap, by at least 0.26 eV."]}, "run_times": {"this_property": ["HSE06 single point with band energies (4 atoms, 196 k-points, bands at 1 k-point): 33 s on 16 vCPUs (AMD EPYC)."]}}